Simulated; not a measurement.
{"material": "amorphous N₅₀W₃₆Si₁₄", "nominal_atomic_percent": {"N": 50.0, "Si": 14.0, "W": 36.0}, "how_its_cells_were_made": "The learned potential PET-MAD-S 1.6 cooled 6 melts of about 100 atoms (starting temperature 3400 to 4000 K) at 75 to 87 K/ps, with its pressure corrected to DFT's, to 45% of their starting temperature, and then to 300 K in a few ps. VASP, in r²SCAN at one k-point, without spin, then relaxed each glass's atoms and volume at 0 K. Springs keep nitrogen atoms from pairing while a cell is hot, so a real melt might lose that nitrogen as gas. So fast a quench leaves more disorder than a real glass has, and the composition may really crystallise or unmix. A quench can leave far fewer Si–N bonds than a sputtered film has.", "cell": "Number 5 of 6. One cell's values scatter about the glass's.", "atoms_in_the_cell": {"N": 50, "Si": 14, "W": 36}, "structure": {"method": "A learned potential's quench, relaxed in r²SCAN by VASP.", "cubic_cell_side_angstrom": 10.698, "positions_angstrom": {"N": [[4.97, 7.92, 10.15], [2.04, 2.25, 4.45], [8.78, 7.19, 1.1], [2.88, 9.87, 9.25], [8.24, 1.02, 8.84], [5.76, 3.2, 2.54], [0.29, 3.13, 2.88], [4.74, 10.62, 7.1], [8.23, 2.86, 2.75], [4.07, 7.61, 7.05], [7.94, 1.35, 0.62], [2.05, 6.5, 5.71], [3.43, 4.92, 9.18], [6.49, 0.34, 3.27], [6.35, 8.72, 7.7], [3.47, 4.47, 5.63], [8.97, 3.74, 8.24], [3.44, 2.26, 7.13], [1.46, 0.95, 1.6], [2.89, 3.66, 2.13], [4.03, 1.24, 1.96], [4.69, 1.81, 4.76], [5.02, 3.52, 0.14], [0.41, 7.82, 2.27], [9.98, 5.95, 9.6], [6.11, 5.86, 6.04], [9.12, 10.0, 6.59], [5.72, 2.4, 8.44], [3.95, 6.08, 1.12], [0.43, 8.61, 4.89], [1.12, 8.18, 7.76], [1.23, 5.41, 0.96], [0.46, 3.46, 10.1], [1.13, 1.28, 8.34], [7.76, 5.86, 3.01], [5.29, 10.6, 10.27], [9.53, 0.53, 3.93], [1.12, 4.92, 7.73], [6.51, 5.81, 8.91], [8.91, 7.74, 7.89], [5.38, 7.51, 4.21], [10.41, 1.76, 6.28], [4.39, 9.77, 3.88], [3.19, 9.01, 1.39], [2.95, 1.97, 10.04], [7.54, 1.35, 5.86], [8.71, 4.23, 0.53], [1.88, 10.46, 6.0], [2.09, 7.36, 10.16], [7.72, 9.12, 10.35]], "Si": [[2.62, 5.44, 2.11], [10.32, 5.74, 5.17], [4.34, 2.94, 1.66], [4.72, 0.67, 3.41], [3.37, 2.75, 5.43], [6.02, 9.14, 0.24], [9.06, 8.96, 9.23], [6.81, 4.32, 5.74], [1.85, 2.37, 2.74], [8.32, 8.89, 1.28], [3.53, 7.59, 0.36], [1.8, 4.83, 6.11], [3.49, 8.53, 3.08], [7.09, 6.63, 1.56]], "W": [[5.74, 1.54, 6.63], [4.45, 9.03, 8.3], [3.97, 3.15, 9.02], [8.25, 0.91, 2.51], [0.11, 7.14, 0.28], [9.2, 2.5, 10.06], [5.35, 9.0, 5.74], [0.95, 9.26, 9.67], [0.24, 3.25, 5.01], [7.36, 7.03, 4.65], [10.62, 10.54, 5.36], [4.1, 6.46, 5.43], [8.22, 5.0, 9.48], [9.95, 0.39, 8.13], [0.94, 1.46, 10.36], [6.62, 2.46, 4.12], [6.32, 8.91, 2.98], [7.7, 10.25, 4.93], [5.48, 5.53, 10.56], [10.47, 4.11, 1.38], [1.7, 7.24, 3.86], [1.15, 9.63, 1.55], [8.64, 4.25, 4.02], [8.65, 2.84, 6.49], [3.16, 0.18, 0.32], [6.62, 1.26, 9.76], [1.53, 5.43, 9.62], [9.37, 8.14, 5.87], [9.7, 6.36, 2.78], [6.97, 3.34, 0.87], [2.38, 8.5, 6.14], [0.02, 6.7, 7.87], [9.76, 9.23, 3.29], [7.05, 7.08, 7.44], [2.74, 0.34, 7.54], [0.22, 3.05, 7.84]]}}, "density": {"method": "The volume that VASP's r²SCAN gave after the learned potential's quench.", "known_error": "Against 31 measured amorphous metals it was 3% high on average, and its root-mean-square error in a change was 9%.", "g_per_cm3": 10.5}, "resistivity": {"method": "Calculated by the Kubo–Greenwood formula, in r²SCAN without spin, by our plane-wave PAW DFT code, at 500 eV on a shifted 3×3×3 mesh. The formula's delta function is broadened to a half-width of 0.1 eV at 1/e of its height. The conductivity is averaged over the axes. The structure is VASP's relaxed one, with no thermal motion, so the temperature enters only by the Fermi function. Spin–orbit coupling, localisation beyond the cell, and a real sample's impurities, voids and surfaces are left out.", "known_error": "Our check covered only alloys that are at least half metal, which this isn't. One paper's six films of Ta, W or Mo, with over half Si and N, came out at 0.4 to 1.1 of their measured values.", "cautions": ["Some of these results are doubtful; see the notes after them."], "at_300_k_microohm_cm": 645.0, "at_other_broadenings_microohm_cm": {"0.05 eV": 918.0, "0.2 eV": 585.0, "0.4 eV": 495.0}, "notes_on_the_results": {"cautions": ["In this cell, the program found no broadening at which the conductivity is level at 300 K.", "Halving or doubling the broadening changes it by over a fifth, so it isn't converged."]}}, "density_of_states": {"method": "Our sums over the same levels, in r²SCAN without spin, by our plane-wave PAW DFT code, each broadened by exp(−x²/s²) with s = 0.15 eV, and counting both spins.", "known_error": "It wasn't checked against measurements. A measured Sommerfeld coefficient is larger than the bare one, by the electrons' coupling to vibrations and spins.", "at_the_fermi_level_per_ev_and_atom": 0.26}, "run_times": ["r²SCAN ground state and Kubo–Greenwood sums in our DFT code (100 atoms): 105 s on 16 vCPUs (AMD EPYC)."]}